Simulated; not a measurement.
{"formula": "K3WBr2Cl6", "space_group": "C2/m", "property": "electric field gradients and quadrupole couplings", "method": {"name": "r²SCAN+U+rVV10 (U = 3 eV on W)", "program": "dft", "known_error": "In our tests on 74 crystals, none a known magnet or with a U, 83 quadrupole couplings lay typically 10% from the measured ones, but small ones can be far off, and in four salts with nearly degenerate d orbitals Fe's Mössbauer splittings were mostly 1.6 to 3 times too large."}, "notes": ["The gradients are for atoms at rest. Vzz is the tensor's principal value of largest size. A coupling is the size of eQVzz/h, for the isotope's tabulated quadrupole moment Q (Stone, IAEA, INDC(NDS)-0833, 2021). A site's number counts its element's sites in the structure's order.", "Spin–orbit coupling is left out, which can move the gradients at and beside W. In our tests it moved some heavy elements' by next to nothing, and Bi's in Bi₂Se₃ by over half.", "We haven't compared a gradient at W with measurement, so the known error doesn't cover it.", "The gradients are those of the magnetic state, whose order, uneven filling of the orbitals or slight distortion can give a site a gradient or an asymmetry that the structure's symmetry forbids. Where it makes a site's atoms differ, the largest is given. An NQR line leaves out the hyperfine field of that order, which would split it.", "The remaining notes are on the crystal's structure and ground state.", "The magnetic orders were compared without spin–orbit coupling, which is strong on W, and can change which is lowest.", "r²SCAN+U+rVV10 can choose the wrong magnetic order, or give one to a crystal that really has none.", "A U can give moments to a compound with one d electron that really has none, as it does the metal SrVO₃, and VO₂, whose ions really pair."], "caution": "The crystal's structure or ground state is in some doubt; see the notes after the results.", "values": {"sites": {"K1": {"Vzz_1e21_V_per_m2": -3.09, "asymmetry": 0.74, "isotope": "39K", "quadrupole_coupling_size_MHz": 4.51, "highest_NQR_line_MHz": 2.45}, "K2": {"Vzz_1e21_V_per_m2": -2.33, "asymmetry": 0.46, "isotope": "39K", "quadrupole_coupling_size_MHz": 3.4, "highest_NQR_line_MHz": 1.76}, "W": {"Vzz_1e21_V_per_m2": 29.4, "asymmetry": 0.57}, "Br": {"Vzz_1e21_V_per_m2": 4.02, "asymmetry": 0.06, "isotope": "79Br", "quadrupole_coupling_size_MHz": 30.0, "highest_NQR_line_MHz": 15.0}, "Cl1": {"Vzz_1e21_V_per_m2": 12.3, "asymmetry": 0.55, "Vzz_axis": "towards a neighbouring W", "isotope": "35Cl", "quadrupole_coupling_size_MHz": 24.3, "highest_NQR_line_MHz": 12.7}, "Cl2": {"Vzz_1e21_V_per_m2": 12.2, "asymmetry": 0.23, "Vzz_axis": "towards a neighbouring W", "isotope": "35Cl", "quadrupole_coupling_size_MHz": 24.1, "highest_NQR_line_MHz": 12.2}}}, "structure": {"cell": {"a": 15.953, "b": 8.509, "c": 5.523, "beta": 91.44}, "sites": [["K", "2a", 0, 0, 0], ["K", "4f", 0.25, 0.25, 0.5], ["W", "2d", 0, 0.5, 0.5], ["Br", "4i", 0.1941, 0, 0.0915], ["Cl", "4i", 0.3826, 0, 0.7481], ["Cl", "8j", 0.0648, 0.304, 0.7348]], "relaxed_in": "r²SCAN+U+rVV10 (U = 3 eV on W)", "starting_structure": "a calculated one from the Alexandria database"}, "ground_state": {"method": "r²SCAN+U+rVV10", "program": "dft", "energy_above_hull_meV_per_atom": 104, "magnetic_order": "ferromagnetic", "kind_of_order_is_decided_in_this_method": false}, "notes_on_the_results": {"notes": ["By Löwdin's projections, Cl1's p orbital along the axis of Vzz holds 1.65 electrons, and the two across it 1.87 each on average; Cl2's p orbital along the axis of Vzz holds 1.66 electrons, and the two across it 1.86 each on average. These counts move charge from anions to cations, so they compare only between sites with like neighbours, and to about 0.03 electron. In our tests such counts followed large changes of a gradient, but not always those of about 10%.", "The remaining notes are on the crystal's structure and ground state.", "The magnetic order is undecided, since the lowest states are too close to rank with confidence.", "The electrons with a U may settle in several states, and this is the lowest that a search found in this cell.", "The gap in r²SCAN+U+rVV10 may be too narrow, but a U on Mo or W can also open a gap in a crystal that is really a metal."]}, "run_times": {"this_property": ["r²SCAN+U+rVV10 single point with electric field gradients (12 atoms, 120 k-points, spin-polarised): 40 s on 16 vCPUs (Intel Xeon).", "r²SCAN+U+rVV10 single point (12 atoms, 120 k-points, spin-polarised): 30 s on 16 vCPUs (AMD EPYC).", "Together these used 19 vCPU-minutes."]}}